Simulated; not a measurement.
{"subject": "Diffusion of one Ir adatom at an A step (with a square microfacet), with Al in every second site of its edge, of Ir(111)", "series": ["Ir adatoms at an A step (with a square microfacet) of Ir(111), with a solute in its edge, in which the solute changes"], "substrate": "The cell has Al₂Ir₇₈ and one adatom, in 10.84 × 11.18 Å at 90°, and is 24.3 Å high. It was cut from the fcc crystal (a = 3.834 Å in r²SCAN+rVV10), with close-packed rows along x, and its lowest 40 atoms are held. The slab is the vicinal (3 2 2) face, whose straight steps have no kinks and lie only four or five rows apart. The added element's arrangement is a chosen model, and wasn't compared with others, such as mixed, clustered or misfitted ones. The clean slab was relaxed in each semilocal method, also from one random shake, which found nothing lower by over 0.02 eV. No other reconstruction was tried, whatever the real face does.", "method": {"r²SCAN+rVV10": "Plane-wave PAW in the DFT code, with a cutoff of 570 eV (the middle of a smooth one), 3 × 3 k-points centred on Γ, Gaussian smearing of 0.15 eV extrapolated to zero, and a dipole correction. Spin is collinear, with a free moment. Each site and saddle is converged to 0.03 eV/Å on DFT's own forces, and each saddle's DFT curvature along its path is negative or nearly zero, unless a doubt says otherwise. Forces had an SCF tolerance of 1e-6 eV an atom, which is looser than the default. Each energy had the default, and the program's search for lower electronic states.", "PBEsol": "Converged in the same way at its own lattice constant (-0.1%), with a cutoff of 420 eV. r²SCAN+rVV10's points didn't give its barriers, so it had a search of its own, from those paths.", "RPBE": "Converged in the same way at its own lattice constant (+1.4%), with a cutoff of 420 eV. Its points began at r²SCAN+rVV10's, and it had no search of its own for other sites or paths.", "search": "The learned potential PET-MAD-S v1.6.0, corrected to this case's 52 r²SCAN+rVV10 points, proposed the structures. From 22 unlike places it found 10 sites and traced 7 paths between sites, and 6 exchanges with one surface atom, of which DFT followed the lowest if it came within about 0.6 eV of the hops. Every energy here is DFT's, but which sites a saddle joins, and the stability of each point in other directions, rest on that corrected potential.", "left_out": "The energies have no zero-point or thermal part, and no spin–orbit coupling. The cell is neutral, and the surface has no defects but those named."}, "known_errors": ["Against 5 measured barriers along steps, r²SCAN+rVV10's median error is 35% (0.27 eV), and against 10 measured Ehrlich–Schwoebel barriers it is 0.15 eV (120% of their mean size), with 0.68 eV the worst. PBEsol's are 39% and 136%, and RPBE's 30% and 98%. Always guessing the median measured value would err by 18% and 0.05 eV (44%), so both miss our marks. It was noticed afterwards that one measured descent probably counts from a trap at the step's brink. Counted so, r²SCAN+rVV10's median error falls to 0.10 eV (85%), which still misses. Real steps have kinks, at which descent can be easier. On flat faces, mostly of metals, r²SCAN+rVV10's barriers have a median error of 26% against 87 measurements, which misses our mark of 20%.", "Against 26 measured adsorption energies of metal atoms, nearly all on metals, r²SCAN+rVV10's median error is 26% (0.53 eV; always guessing the measured median gives 15%), and it binds too strongly in 21. That misses our mark of 10%.", "A harder search from other starts, begun on another potential, was made for 7 random cases of this sort (1 slower one had not ended, and may do worse). It changed none of 27 barriers by over 0.03 eV, and 1 more had a value in only one of the searches. Rearranged structures are only met by chance, and it met one over 0.1 eV below the usual search's lowest in none of those cases.", "In 4 random cases at steps, one more layer with a finer k-mesh and more vacuum changed barriers by a mean of 0.02 eV (4% of their mean size) and at most 0.05 eV, and adsorption energies by a mean of 0.01 eV (1% or less of their mean size) and at most 0.01 eV. It changed one case's Ehrlich–Schwoebel barriers by more, from +0.09 to -0.06 eV by a hop, and from -0.07 to -0.16 by exchange. Wider terraces weren't tried. "], "meanings": "An adsorption energy is from the clean slab and the free atom, and is negative where the atom binds. The terrace's hop runs along the step, between the first and second rows behind the edge's own. A barrier for descending counts from the lowest site at the brink, or from the terrace's if the brink has none. An Ehrlich–Schwoebel barrier is the descent's saddle less that of the terrace's hop. In an exchange the adatom takes the place of an atom of the edge, and pushes it out to the step's foot. Exchange on the terrace and along the foot isn't covered, though on some (100) faces it is the terrace's easier move.", "doubts": ["Some of these results are doubtful; see the notes after them."], "energies_eV": {"barrier for hopping on the terrace": {"r²SCAN+rVV10": 0.326, "PBEsol": 0.41, "RPBE": 0.365}, "barrier for hopping along the step's foot": {"r²SCAN+rVV10": 1.276, "PBEsol": 1.385, "RPBE": 1.245}, "barrier for descending by a hop": {"r²SCAN+rVV10": 1.067, "PBEsol": 1.047, "RPBE": 0.875}, "Ehrlich–Schwoebel barrier, by a hop": {"r²SCAN+rVV10": 0.063, "PBEsol": 0.053, "RPBE": -0.125}, "barrier for descending by exchange": {"r²SCAN+rVV10": 0.14, "PBEsol": 0.095, "RPBE": 0.259}, "Ehrlich–Schwoebel barrier, by exchange": {"r²SCAN+rVV10": -0.864, "PBEsol": -0.9, "RPBE": -0.742}, "energy at the step's foot, from the terrace": {"r²SCAN+rVV10": -1.799, "PBEsol": -1.784, "RPBE": -1.517}, "adsorption energy at the step's foot": {"r²SCAN+rVV10": -7.165, "PBEsol": -7.868, "RPBE": -6.224}, "adsorption energy in the rearranged structure": {"r²SCAN+rVV10": -7.907}}, "agreement_between_methods": ["The barrier for hopping along the step's foot spans 0.140 eV among these 3 methods, or 11% of their mean size.", "They disagree on the sign of the Ehrlich–Schwoebel barrier, by a hop.", "The adsorption energy at the step's foot spans 1.644 eV among these 3 methods, or 23% of their mean size.", "Of descent by a hop and descent by exchange, descent by exchange is lower in r²SCAN+rVV10, PBEsol and RPBE."], "rates_per_second": {"about": "At 25, 100, 250 and 400 °C, for crossing one copy of that saddle from the site that its barrier counts from, by transition-state theory with no tunnelling or recrossing. Every method takes r²SCAN+rVV10's prefactors, which treat the adatom alone, on a held slab, as a quantum harmonic oscillator. The prefactors haven't been checked against measurements, and an error of 0.1 eV in a barrier changes a rate 49-fold at 25 °C and 5.6-fold at 400 °C.", "hopping on the terrace": {"prefactor": "2.4e12, 2.4e12, 2.4e12, 2.4e12 (from vibrations of 2.7, 2.8 and 4.8 THz at the site, and 3.0 and 4.9 THz across the saddle)", "r²SCAN+rVV10": "7.5e6, 9.6e7, 1.7e9, 8.8e9", "PBEsol": "2.8e5, 7.0e6, 2.7e8, 2.1e9", "RPBE": "1.6e6, 2.8e7, 7.4e8, 4.5e9", "fastest_over_slowest": "26, 14, 6.4, 4.3"}, "hopping along the step's foot": {"prefactor": "2.6e12, 2.6e12, 2.6e12, 2.6e12 (from vibrations of 2.9, 3.5 and 4.7 THz at the site, and 4.1 and 4.4 THz across the saddle)", "r²SCAN+rVV10": "7.1e-10, 1.5e-5, 1.3e0, 7.3e2", "PBEsol": "1.0e-11, 5.1e-7, 1.2e-1, 1.1e2", "RPBE": "2.4e-9, 4.0e-5, 2.6e0, 1.2e3", "fastest_over_slowest": "2.3e2, 78, 22, 11"}, "descending by a hop": {"prefactor": "3.4e12, 3.4e12, 3.4e12, 3.3e12 (from vibrations of 2.9, 4.1 and 4.6 THz at the site, and 3.1 and 5.2 THz across the saddle)", "r²SCAN+rVV10": "3.1e-6, 1.3e-2, 1.8e2, 3.4e4", "PBEsol": "6.8e-6, 2.4e-2, 2.7e2, 4.9e4", "RPBE": "5.5e-3, 5.1e0, 1.2e4, 9.4e5", "fastest_over_slowest": "1.8e3, 3.9e2, 71, 27"}, "descending by exchange": {"prefactor": "2.4e12, 2.4e12, 2.4e12, 2.4e12 (assumed to be that for hopping on the terrace, so these rates may be tenfold off or more)", "note": "The barrier is under 3 kT from 100 °C in PBEsol, and from 400 °C in r²SCAN+rVV10. The motion is then no longer by separate hops, and the rate is only a scale.", "r²SCAN+rVV10": "1.0e10, 3.1e10, 1.1e11, 2.2e11", "PBEsol": "6.0e10, 1.3e11, 2.9e11, 4.7e11", "RPBE": "1.0e8, 7.7e8, 7.7e9, 2.8e10", "fastest_over_slowest": "5.9e2, 1.6e2, 38, 17"}}, "sites_and_saddles_in_r²SCAN+rVV10": {"terrace site": {"nearest_neighbours_A": "1 Ir at 2.43, 2 Ir at 2.45", "distance_beyond_the_edge's_row_A": -3.08, "height_over_the_edge's_row_A": 1.89, "most_displaced_atom_of_the_slab": "Ir, by 0.17 Å", "adatom's_Bader_charge_e": -0.08, "adatom's_Hirshfeld_moment_muB": 0.99, "cell's_moment_muB": 2.13, "change_in_the_work_function_eV": -0.36, "atoms_around_the_adatom_A": "Ir 0.00 0.00 0.00; Ir 0.00 1.27 -2.08; Ir -1.45 -1.22 -1.55; Ir 1.45 -1.22 -1.55; Ir 2.73 1.13 -2.10; Ir -2.73 1.13 -2.10; Al 0.00 -3.48 -1.25; Ir 0.00 -0.85 -3.92"}, "saddle on the terrace": {"energy_over_the_terrace_site_eV": 0.326, "nearest_neighbours_A": "1 Ir at 2.40, 1 Ir at 2.41", "distance_beyond_the_edge's_row_A": -3.44, "height_over_the_edge's_row_A": 1.95, "most_displaced_atom_of_the_slab": "Ir, by 0.19 Å", "adatom's_Bader_charge_e": -0.06, "adatom's_Hirshfeld_moment_muB": 1.27, "cell's_moment_muB": 1.98, "change_in_the_work_function_eV": -0.38, "adatom's_rough_share_of_the_motion_along_the_path": 0.93, "atoms_around_the_adatom_A": "Ir 0.00 0.00 0.00; Ir -0.71 -1.65 -1.60; Ir 0.79 0.89 -2.10; Ir -1.95 0.75 -2.03; Ir 2.07 -1.47 -1.60; Ir -3.37 -1.51 -1.66; Ir -0.64 3.09 -2.58; Al 0.78 -3.81 -1.24; Ir 3.47 0.76 -2.11; Ir 0.74 -1.22 -3.92"}, "site at the brink": {"energy_over_the_terrace_site_eV": -0.678, "nearest_neighbours_A": "1 Ir at 2.37, 1 Ir at 2.40, 1 Al at 2.42", "distance_beyond_the_edge's_row_A": -0.48, "height_over_the_edge's_row_A": 1.46, "most_displaced_atom_of_the_slab": "Ir, by 0.81 Å", "adatom's_Bader_charge_e": -0.65, "adatom's_Hirshfeld_moment_muB": 0.0, "change_in_the_work_function_eV": -0.19, "atoms_around_the_adatom_A": "Ir 0.00 0.00 0.00; Ir 1.58 -1.23 -1.27; Ir -0.45 1.57 -1.75; Al -1.85 -0.90 -1.28; Ir 2.29 1.44 -1.76; Ir -0.44 -0.53 -3.55; Ir -3.18 1.52 -1.78; Al 3.93 -0.77 -1.18"}, "saddle of the descent by a hop": {"energy_over_the_terrace_site_eV": 0.389, "nearest_neighbours_A": "1 Ir at 2.29, 1 Al at 2.36", "distance_beyond_the_edge's_row_A": 0.89, "height_over_the_edge's_row_A": 1.67, "most_displaced_atom_of_the_slab": "Al, by 0.20 Å", "adatom's_Bader_charge_e": -0.69, "adatom's_Hirshfeld_moment_muB": 0.77, "cell's_moment_muB": 1.12, "change_in_the_work_function_eV": -0.2, "adatom's_rough_share_of_the_motion_along_the_path": 0.95, "atoms_around_the_adatom_A": "Ir 0.00 0.00 0.00; Ir -1.39 0.53 -1.75; Al 1.54 0.53 -1.71; Ir 0.00 2.80 -2.24; Ir -1.35 -1.54 -3.49; Ir 0.01 0.74 -3.99; Ir 1.36 -1.56 -3.54"}, "saddle of the descent by exchange": {"energy_over_the_terrace_site_eV": -0.538, "nearest_neighbours_A": "1 Al at 2.38, 1 Ir at 2.51, 2 Ir at 2.58", "distance_beyond_the_edge's_row_A": -0.48, "height_over_the_edge's_row_A": 1.16, "most_displaced_atom_of_the_slab": "Al, by 1.55 Å, with its neighbours 1 Ir at 2.35, 1 Ir at 2.38, 1 Ir at 2.43, 1 Ir at 2.73 Å", "adatom's_Bader_charge_e": -0.64, "adatom's_Hirshfeld_moment_muB": 0.0, "change_in_the_work_function_eV": -0.03, "adatom's_rough_share_of_the_motion_along_the_path": 0.38, "atoms_around_the_adatom_A": "Ir 0.00 0.00 0.00; Al -1.04 -1.97 -0.85; Ir 1.17 1.65 -1.48; Ir 2.30 -0.62 -0.97; Ir -1.55 1.51 -1.40; Ir -3.06 -0.63 -0.97; Ir 1.17 -0.50 -3.28; Ir -1.55 -0.48 -3.24; Ir -0.13 -2.84 -2.84; Ir -0.21 1.83 -3.73"}, "site at the step's foot": {"energy_over_the_terrace_site_eV": -1.799, "nearest_neighbours_A": "1 Ir at 2.51, 1 Ir at 2.52, 1 Al at 2.52, 1 Ir at 2.56, 1 Ir at 2.79", "distance_beyond_the_edge's_row_A": 2.15, "height_over_the_edge's_row_A": -0.01, "most_displaced_atom_of_the_slab": "Al, by 0.11 Å", "adatom's_Bader_charge_e": -0.51, "adatom's_Hirshfeld_moment_muB": 0.0, "change_in_the_work_function_eV": -0.08, "atoms_around_the_adatom_A": "Ir 0.00 0.00 0.00; Ir -1.39 2.05 -0.39; Ir 1.31 0.01 -2.15; Al 1.35 2.11 -0.30; Ir -1.45 0.01 -2.10; Ir -0.08 -2.24 -1.67; Ir -0.06 2.34 -2.65; Ir 2.67 -2.28 -1.74; Ir -2.79 -2.28 -1.75"}, "saddle along the step's foot": {"energy_over_the_terrace_site_eV": -0.523, "nearest_neighbours_A": "1 Al at 2.33, 1 Ir at 2.38, 2 Ir at 2.75", "distance_beyond_the_edge's_row_A": 1.61, "height_over_the_edge's_row_A": 0.19, "most_displaced_atom_of_the_slab": "Al, by 1.11 Å, with its neighbours 1 Ir at 2.33, 2 Ir at 2.46, 2 Ir at 2.60 Å", "adatom's_Bader_charge_e": -0.59, "adatom's_Hirshfeld_moment_muB": 0.0, "change_in_the_work_function_eV": -0.22, "adatom's_rough_share_of_the_motion_along_the_path": 0.94, "atoms_around_the_adatom_A": "Ir 0.00 0.00 0.00; Al 0.00 2.31 0.34; Ir 0.00 -0.54 -2.31; Ir -2.32 1.42 -0.44; Ir 2.32 1.42 -0.44; Ir -2.71 -0.54 -2.18; Ir 2.71 -0.54 -2.18; Ir -1.35 1.77 -2.76; Ir 1.35 1.77 -2.76; Ir -1.37 -2.83 -1.83; Ir 1.37 -2.83 -1.83"}, "rearranged structure": {"energy_over_the_terrace_site_eV": -2.541, "nearest_neighbours_A": "1 Al at 2.60, 1 Ir at 2.62, 2 Ir at 2.64, 1 Ir at 2.65, 1 Ir at 2.67, 1 Ir at 2.70, 1 Ir at 2.71", "distance_beyond_the_edge's_row_A": -0.0, "height_over_the_edge's_row_A": 0.0, "most_displaced_atom_of_the_slab": "Al, by 2.60 Å, with its neighbours 1 Ir at 2.49, 1 Ir at 2.50, 1 Ir at 2.57, 1 Ir at 2.60, 1 Ir at 2.68 Å", "adatom's_Bader_charge_e": -0.4, "adatom's_Hirshfeld_moment_muB": 0.0, "change_in_the_work_function_eV": -0.03, "atoms_around_the_adatom_A": "Ir 0.00 0.00 0.00; Al -1.37 -2.18 0.34; Ir 1.36 0.21 -2.24; Ir -1.39 0.21 -2.23; Ir -1.39 2.21 -0.41; Ir 1.36 2.24 -0.42; Ir 2.67 0.01 -0.01; Ir 0.03 -2.08 -1.73; Ir -2.71 -0.02 0.01; Ir -0.02 2.55 -2.70; Ir 2.70 -2.10 -1.68; Ir -2.78 -2.09 -1.72"}}, "clean_surface": {"work_function_eV": {"r²SCAN+rVV10": 5.26, "PBEsol": 5.24, "RPBE": 5.02}}, "free_atom": {"moment_muB": {"r²SCAN+rVV10": 3.0, "PBEsol": 3.0, "RPBE": 3.0}}, "notes_on_the_results": {"doubts": ["The search met a structure in which the atom has gone beneath the surface, or displaced or reacted with its atoms, and which is 0.74 eV lower in r²SCAN+rVV10 and 0.79 eV lower in PBEsol. So any barriers are those of a metastable adatom. In r²SCAN+rVV10 that structure is the exchange's end."]}, "run_times": ["r²SCAN+rVV10 relaxation of a bulk metal in the DFT code (1 atoms): 12 s on 8 vCPUs (AMD EPYC).", "r²SCAN+rVV10 relaxation of a clean slab (80 atoms): 1,579 s on 16 vCPUs (AMD EPYC).", "search for sites and paths on the learned potential PET-MAD-S v1.6.0 (81 atoms): 608 s on 8 vCPUs (Intel Xeon).", "r²SCAN+rVV10 single points that steer the search in the DFT code, 10 runs (81 atoms): 276 to 1,382 s each on 16 vCPUs (AMD EPYC, Intel Xeon).", "search for sites and paths on the learned potential PET-MAD-S v1.6.0, corrected to the DFT points so far, 10 runs (81 atoms): 287 to 851 s each on 8 vCPUs (AMD EPYC, Intel Xeon).", "r²SCAN+rVV10 points that settle a minimum, and its search for lower states, in the DFT code, 5 runs (81 atoms): 1,099 to 3,568 s each on 16 vCPUs (AMD EPYC, Intel Xeon).", "r²SCAN+rVV10 points that settle a saddle, and its search for lower states, in the DFT code, 7 runs (81 atoms): 1,801 to 3,970 s each on 16 vCPUs (AMD EPYC, Intel Xeon).", "r²SCAN+rVV10 single point of a clean slab, with the search for lower states, in the DFT code (80 atoms): 1,381 s on 16 vCPUs (Intel Xeon).", "r²SCAN+rVV10 states of a free atom in the DFT code (1 atoms): 242 s on 8 vCPUs (AMD EPYC).", "r²SCAN+rVV10 single points for the adatom's vibrations in the DFT code, 6 runs (81 atoms): 381 to 2,304 s each on 16 vCPUs (AMD EPYC, Intel Xeon).", "PBEsol relaxation of a bulk metal in the DFT code (1 atoms): 8 s on 8 vCPUs (AMD EPYC).", "PBEsol relaxation of a clean slab, 2 runs (80 atoms): 120 to 495 s each on 16 vCPUs (AMD EPYC).", "PBEsol single point of a clean slab, with the search for lower states, in the DFT code (80 atoms): 1,019 s on 16 vCPUs (Intel Xeon).", "PBEsol states of a free atom in the DFT code (1 atoms): 30 s on 8 vCPUs (AMD EPYC).", "PBEsol points that settle a minimum, and its search for lower states, in the DFT code, 5 runs (81 atoms): 319 to 1,181 s each on 16 vCPUs (AMD EPYC, Intel Xeon).", "PBEsol points that settle a saddle, and its search for lower states, in the DFT code, 8 runs (81 atoms): 487 to 1,190 s each on 16 vCPUs (AMD EPYC, Intel Xeon).", "PBEsol single points that steer the search in the DFT code, 5 runs (81 atoms): 87 to 465 s each on 16 vCPUs (AMD EPYC, Intel Xeon).", "RPBE relaxation of a bulk metal in the DFT code (1 atoms): 9 s on 8 vCPUs (AMD EPYC).", "RPBE relaxation of a clean slab, 2 runs (80 atoms): 90 to 365 s each on 16 vCPUs (AMD EPYC).", "RPBE single point of a clean slab, with the search for lower states, in the DFT code (80 atoms): 867 s on 16 vCPUs (Intel Xeon).", "RPBE states of a free atom in the DFT code (1 atoms): 49 s on 8 vCPUs (AMD EPYC).", "RPBE points that settle a minimum, and its search for lower states, in the DFT code, 3 runs (81 atoms): 1,392 to 1,521 s each on 16 vCPUs (Intel Xeon).", "RPBE points that settle a saddle, and its search for lower states, in the DFT code, 6 runs (81 atoms): 556 to 1,908 s each on 16 vCPUs (AMD EPYC, Intel Xeon)."]}